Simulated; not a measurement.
{"formula": "Fr3NaMn2Cl8", "space_group": "P-3m1", "property": "band gap", "method": {"name": "HSE06, without phonons or spin–orbit coupling, but for the values that name the coupling", "program": "dft"}, "notes": ["Excitations within a partly filled d shell can absorb light far below this gap.", "That is with the moments along c, and is only an estimate, since a magnet's band edges may be other states in the two methods.", "The remaining notes are on the crystal's structure and ground state.", "Nearly all the compounds of Fr from which the hull is built are copies of like elements' compounds, so a missing competing phase is likelier than usual.", "r²SCAN+U+rVV10 can choose the wrong magnetic order, or give one to a crystal that really has none."], "values": {"band_gap_eV": 5.29, "gap_type": "direct", "valence_top_at": "Γ", "conduction_bottom_at": "Γ", "least_direct_gap_eV": 5.29, "band_gap_with_spin_orbit_eV": 5.26, "sizes_of_the_largest_moments_within_atomic_spheres_μB": {"Mn": 4.29}}, "structure": {"cell": {"a": 7.346, "c": 9.716}, "sites": [["Fr", "1a", 0, 0, 0], ["Fr", "2d", "1/3", "2/3", 0.372], ["Na", "1b", 0, 0, 0.5], ["Mn", "2d", "1/3", "2/3", 0.7875], ["Cl", "2d", "1/3", "2/3", 0.025], ["Cl", "6i", 0.1647, 0.8353, 0.6826]], "relaxed_in": "r²SCAN+U+rVV10 (U = 1.7 eV on Mn)", "starting_structure": "a guess, made by putting other elements into another crystal's structure, with its cell estimated from like compounds, by learned potentials and a fit to DFT's volumes"}, "ground_state": {"method": "r²SCAN+U+rVV10", "program": "dft", "energy_above_hull_meV_per_atom": 46, "band_gap_eV": 4.55, "band_gap_with_spin_orbit_eV": 4.52, "magnetic_order": "antiferromagnetic"}, "notes_on_the_results": {"notes": ["The valence bands are as high at A, to within 0.01 eV.", "The gap with spin–orbit coupling is HSE06's, less the 0.03 eV that the coupling takes from the gap in r²SCAN+U+rVV10 on this structure."], "on_the_method": {"known_error": "We have no test on such salts of divalent manganese, and in our tests on ten ionic halides without moments, to which it gave 4 to 6 eV, HSE06 was 1.1 to 2.6 eV narrower than the measured band gap."}}, "run_times": {"this_property": ["HSE06 single point with band energies (14 atoms, 18 k-points, bands at 2 k-points, spin-polarised): 59 s on 32 vCPUs (Intel Xeon)."]}}